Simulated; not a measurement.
{"film": "amorphous In–Ga–Mg oxide (In:Ga:Mg = 1:1:1)", "defect": "one added H", "series": "Added H atoms in amorphous In–Ga–Mg oxide (In:Ga:Mg = 1:1:1), from site to site", "method": "Plane-wave PAW DFT in our DFT code, at the one k-point (¼, ¼, ¼) and at the film's own fixed lattice. r²SCAN found the structures, with the middle of a smooth cutoff at 330 eV in the searches and then at 540 eV. HSE06, DD-PBE0 and HISS are single points at those structures, at 510 eV. DD-PBE0 has 1/ε∞ = 0.3 of exact exchange, by the film's calculated ε∞, and HISS is a double range-separated hybrid. An even number of electrons was relaxed without spin, and then tested for a lower magnetic state in r²SCAN, but in the hybrids only at saddles with a narrow gap. \"HSE06, relaxed\" is no single point, but has each structure converged again in HSE06. At each charge DFT relaxed starting structures about the site, and for a full shell that stayed there a learned potential proposed more. The lowest form at the site was taken, which needn't be the lowest in the cell. Where hops were searched, it then settled, step by step, into any lower minimum that it reaches with its electrons kept, either over less than 0.2 eV or, if that minimum is no hop away, by a way no higher than its lowest hop. Values are for the settled form unless they say otherwise. H was searched throughout one sphere, of radius 3.5 Å about an O, so its forms lie at different places. At +1 it's a hydroxyl. At −1 it was searched as H⁻ on metal, and separately as a hydroxyl beside two electrons that metals trap within 4.2 Å of the H, and a level takes the lower of those in each method unless it says otherwise. That second search mostly began by drawing two metals together as the O between them made way, or by making room for a lone pair on any Sn, Sb or Ge. It had no learned potential, hops or settling, so how fast its form arises is unknown, and charge 0 wasn't started from it. A hop moves an O or H by over 1.5 Å to another site, or changes what an H is bonded to. It keeps any trapped electrons at every minimum and saddle on its way, and in r²SCAN has a barrier back of at least 0.15 eV. Its barrier is r²SCAN's highest saddle over the start, with no zero-point energy or correction for images. Where it has several, those within 0.1 eV of that one were tested too, and some lower ones, as where its prefactor is large. Its rate adds the waiting time over any of them that lengthens the wait by a quarter or more in some method. An untested one may still be the slowest. A rate is along that one way, and counts no time in any minimum but the start. A hop's end may fall further. A single hop may be undone, so these aren't the activation energies of diffusion. Climbing-image nudged elastic bands (NEBs) ran towards the likeliest neighbouring minima. A saddle was sought at each hump, and any that converged was relaxed down both sides, until saddles, or NEBs with no hump, joined the two ends, or a few rounds had run. The lowest hops found are given, with each sort of end in turn. Rates are from harmonic transition-state theory with quantum modes and no thermal expansion, times Skodje and Truhlar's tunnelling factor for a parabolic barrier. A prefactor is one saddle's rate divided by exp(−barrier/kT), so it includes the zero-point energy, which the barrier leaves out. Every method's rate has r²SCAN's prefactor, in which any other mode within 15 cm⁻¹ of zero counts as 15. The modes are the whole cell's, at the lower cutoff. Structures and charges are r²SCAN's. A metal counts as bonded to O and to H within 2.65 and 2.45 Å for In, 2.35 and 2.2 Å for Ga and 2.65 and 2.45 Å for Mg. A bond to O is broken or made if it passes that by 0.15 Å on both sides. Coordinates are in Å from the O, the vacant site, the H or the middle of two H.", "film's_making": "The film is modelled by 6 cubic and periodic cells of 154 atoms, with no surface and no hydrogen of their own. They're fully oxidised (In at +3, Ga at +3, Mg at +2), so no cation dopes them, and they have no carriers. A learned potential cooled each from a melt, at 30 K/ps from 1,900 to 700 K, at no pressure. Its cations began mixed at random, and cells so small can't show whether they would separate. r²SCAN relaxed the cells to zero pressure, though a cube keeps a shear stress, mostly of 1 to 2 GPa, and aged them: it put a vacancy (neutral, and +2) or a proton at each O, or a hydride beside each metal atom, relaxed, undid that and relaxed again, and kept forms that were over 0.04 eV lower with no O–O or metal–metal bond. A wider search can still find lower ones. A sputtered or ALD film isn't made so, and its structure may differ.", "known_errors": "A random sample of defects was repeated, across some tens of amorphous oxides of In or Sn with various other cations. At the same structures, 55 r²SCAN barriers differed in VASP by 0.04 eV (root mean square; 5% of their mean). Against the RPA at the same structures, 227 barriers differed by 14% of their mean in r²SCAN, 8% in HSE06, 7% in DD-PBE0 and 18% in HISS (root mean squares). On average r²SCAN's were 7% lower, and HISS's 7% higher. The following tests are of the same methods in amorphous In–Ga–Zn oxides, and not in this film. At 34 sites r²SCAN's search was repeated with twice the effort and another seed. Of their 50 lowest barriers, 37 stayed within 0.05 eV. The rest moved by a median of 24%, and three several-fold, mostly as the defect began in another form. At the full cutoff and with opposite finite differences, 12 hops' r²SCAN prefactors moved by 0.08 of a decade (root mean square; 20%), but the harmonic approximation itself wasn't tested. Converged again in cells eight times as large, in r²SCAN at the lower cutoff, 61 barriers moved by 0.10 eV (root mean square; 12% of their mean), and most where the defect rearranges the film widely. Nine more had saddles whose filled level lay over r²SCAN's conduction edge or within 0.3 eV of it, and at least four of those ionised. Even with their electrons kept at the defect, the nine fell by 25% on average (17% in HSE06 at those structures), and two by over 75%. ", "lab_check": "Nothing that this method gives for defects in this film has been checked against measurements. Against six measured amorphous oxides with Sn or Mg, HSE06's gaps were on average 31% too narrow, and HISS's and DD-PBE0's 12 and 15% off (root mean squares). What follows is of the same method in oxides of In, Ga and Zn alone. We found no measurement of single hops in a film, or of H⁻'s, so only H⁺'s long-range diffusion was tested. For H⁺ in crystalline In₂O₃, HSE06's diffusivity at 450 °C was 6 times the measured one, within our bar of 30 times, but its activation energy was 44% (0.21 eV) too high, which misses our bar of 25%. In amorphous InGaZnO₄, HSE06's diffusivity (a geometric mean of eight cells) was off from four measured ones by a factor of 12 (from the logarithms' root mean square), within the bar of 30, being about 12 times too low at 100 °C and 19 times too high at 400. Its activation energy was 54% (0.44 eV) over the slope through those four, which misses the bar of 25%, and the other methods' were 46 to 68% over. The search was widened after the first comparison, in which HSE06 had a factor of 14 and 61%. The four are from one study, by way of a later paper's figure, of films rich in H whose ratio we took to be 1:1:1, and don't lie on one line: deuterium's slope up to 200 °C is 0.89 eV, and H's from 300 °C is 1.29. In crystalline ZnO, where we set no bar as measured slopes disagree, HSE06's diffusivity at 300 °C was about 85 times two measured ones, which traps may lower. Models of films' anneals and transistors' drift that were built on like calculations have missed their tests against measurements.", "cell": {"atoms": "In22 Ga22 Mg22 O88", "side_Å": 12.33, "film's_density_g/cm³": 5.2}, "site": "cell 2, site 153, an O that was chosen at random, apart from its cell's others", "charges": [{"charge": "+1", "start": {"hydrogen_is": "a hydroxyl", "hydrogen": [{"nearest_O_Å": 0.975, "next_O_Å": 1.85, "between_those_O_Å": 2.76, "nearest_O's_metals": "Mg at 2.00 Å (5 O), Mg at 2.00 Å (5 O), In at 2.22 Å (6 O)", "Bader_charge_e": 0.58}]}, "search": "16 relaxations at neighbouring places, 39 NEBs and 54 saddles", "hops": [{"hop": "the proton moves to another O", "saddles_on_the_way": 2, "H_moves_Å": [2.97], "film's_change": {"furthest_move": "Mg by 1.38 Å", "move_over_0.5_Å": "1 Mg and 2 O", "bonds_broken": "1 In–O and 1 Mg–O", "bonds_made": "1 In–O and 2 Mg–O"}, "saddle": {"its_unstable_mode_moves_most": "H", "hydrogen": [{"nearest_O_Å": 1.184, "next_O_Å": 1.3, "between_those_O_Å": 2.42, "nearest_O's_metals": "Ga at 1.89 Å (4 O), Mg at 2.14 Å (5 O), Mg at 2.27 Å (6 O)", "Bader_charge_e": 0.58}], "atoms_within_3.5_Å_of_the_moving_H_xyz": "H 0.00 0.00 0.00; O -0.99 0.52 0.39; O 0.74 -0.61 -0.87; Mg -0.59 0.61 -1.71; Ga -1.10 -0.50 1.98; Mg -1.47 -1.88 -0.75; O -0.95 -2.24 1.24; O 0.54 -0.41 2.78; O -2.24 -0.45 -2.01; Ga 2.14 0.27 2.17; Mg 1.10 -2.37 1.72; O 2.71 -1.14 1.14; In 2.96 -0.68 -0.93; Mg 0.95 -1.59 -2.66; O 2.32 1.98 1.60; Mg -2.91 1.54 1.02; O 2.93 1.46 -1.13; O -1.48 2.23 -2.24", "imaginary_wavenumber_cm⁻¹": 940}, "end": {"hydrogen_is": "a hydroxyl", "hydrogen": [{"nearest_O_Å": 0.967, "next_O_Å": 2.73, "between_those_O_Å": 2.92, "nearest_O's_metals": "Ga at 1.97 Å (4 O), Mg at 2.13 Å (6 O), Mg at 2.18 Å (5 O)", "Bader_charge_e": 0.56}]}, "end_over_the_start_eV": {"r²SCAN": 0.38, "HSE06": 0.43, "DD-PBE0": 0.44, "HISS": 0.47, "HSE06, relaxed": 0.44}, "barrier_eV": {"r²SCAN": 0.85, "HSE06": 0.93, "DD-PBE0": 0.95, "HISS": 1.01, "HSE06, relaxed": 0.92}, "barrier's_range_across_methods": {"eV": 0.16, "percent_of_their_mean": 17}, "zero-point_change_eV": -0.15, "rates": {"100 °C": {"prefactor_THz": 2500.0, "log10_of_the_rate_per_second": {"r²SCAN": 4.0, "HSE06": 2.9, "DD-PBE0": 2.5, "HISS": 1.8, "HSE06, relaxed": 2.9}, "range_in_decades": 2.2, "H's_rate_over_D's": 4.6}, "250 °C": {"prefactor_THz": 640.0, "log10_of_the_rate_per_second": {"r²SCAN": 6.7, "HSE06": 5.9, "DD-PBE0": 5.6, "HISS": 5.1, "HSE06, relaxed": 5.9}, "range_in_decades": 1.6, "H's_rate_over_D's": 2.9}, "400 °C": {"prefactor_THz": 330.0, "log10_of_the_rate_per_second": {"r²SCAN": 8.2, "HSE06": 7.6, "DD-PBE0": 7.4, "HISS": 7.0, "HSE06, relaxed": 7.6}, "range_in_decades": 1.2, "H's_rate_over_D's": 2.3}}}, {"hop": "the proton moves to another O", "saddles_on_the_way": 2, "H_moves_Å": [3.78], "film's_change": {"furthest_move": "O by 0.45 Å", "bonds_made": "1 In–O and 1 Mg–O"}, "saddle": {"its_unstable_mode_moves_most": "H", "hydrogen": [{"nearest_O_Å": 0.984, "next_O_Å": 1.84, "between_those_O_Å": 2.54, "nearest_O's_metals": "Ga at 1.90 Å (5 O), In at 2.18 Å (5 O), Mg at 2.43 Å (5 O), Mg at 2.57 Å (5 O)", "Bader_charge_e": 0.58}], "atoms_within_3.5_Å_of_the_moving_H_xyz": "H 0.00 0.00 0.00; O -0.71 -0.01 -0.68; O -0.09 -0.77 1.67; Mg 0.07 -2.11 0.25; Mg -1.58 0.49 1.69; Ga -0.59 -1.14 -2.20; In -1.17 2.11 -0.87; O 1.05 2.05 -1.21; O 2.01 -1.94 0.04; In 2.01 -0.83 1.92; O 1.97 1.32 1.85; O 1.26 -0.65 -2.75; Ga 2.15 0.86 -2.14; O -0.02 -2.84 -1.65; O -2.53 1.97 0.77; O -3.14 -0.65 1.04; Ga 2.61 2.24 0.38", "imaginary_wavenumber_cm⁻¹": 327}, "end": {"hydrogen_is": "a hydroxyl", "hydrogen": [{"nearest_O_Å": 0.98, "next_O_Å": 1.85, "between_those_O_Å": 2.63, "nearest_O's_metals": "Ga at 1.95 Å (5 O), Mg at 2.16 Å (5 O), In at 2.28 Å (5 O), Mg at 2.56 Å (5 O)", "Bader_charge_e": 0.6}]}, "end_over_the_start_eV": {"r²SCAN": 0.65, "HSE06": 0.71, "DD-PBE0": 0.73, "HISS": 0.79, "HSE06, relaxed": 0.71}, "barrier_eV": {"r²SCAN": 0.91, "HSE06": 0.91, "DD-PBE0": 0.92, "HISS": 0.95, "HSE06, relaxed": 0.92}, "barrier's_range_across_methods": {"eV": 0.04, "percent_of_their_mean": 4}, "zero-point_change_eV": -0.03, "rates": {"100 °C": {"prefactor_THz": 15.0, "log10_of_the_rate_per_second": {"r²SCAN": 0.9, "HSE06": 0.8, "DD-PBE0": 0.7, "HISS": 0.4, "HSE06, relaxed": 0.7}, "range_in_decades": 0.5, "H's_rate_over_D's": 1.4}, "250 °C": {"prefactor_THz": 13.0, "log10_of_the_rate_per_second": {"r²SCAN": 4.4, "HSE06": 4.3, "DD-PBE0": 4.2, "HISS": 4.0, "HSE06, relaxed": 4.2}, "range_in_decades": 0.3, "H's_rate_over_D's": 1.3}, "400 °C": {"prefactor_THz": 12.0, "log10_of_the_rate_per_second": {"r²SCAN": 6.3, "HSE06": 6.2, "DD-PBE0": 6.2, "HISS": 6.0, "HSE06, relaxed": 6.2}, "range_in_decades": 0.3, "H's_rate_over_D's": 1.3}}}, {"hop": "the proton moves to another O", "saddles_on_the_way": 3, "H_moves_Å": [4.18], "film's_change": {"furthest_move": "O by 0.70 Å", "move_over_0.5_Å": "2 O", "bonds_broken": "1 In–O and 1 Mg–O", "bonds_made": "1 In–O and 2 Mg–O"}, "saddle": {"its_unstable_mode_moves_most": "H", "hydrogen": [{"nearest_O_Å": 1.153, "next_O_Å": 1.4, "between_those_O_Å": 2.55, "nearest_O's_metals": "Ga at 1.91 Å (5 O), Ga at 1.92 Å (4 O), In at 2.55 Å (6 O)", "Bader_charge_e": 0.6}], "atoms_within_3.5_Å_of_the_moving_H_xyz": "H 0.00 0.00 0.00; O 0.92 -0.69 -0.04; O -1.06 0.90 0.16; Mg -1.28 0.25 2.05; Ga 1.86 -0.16 1.56; Ga 1.88 -0.03 -1.56; O 0.48 -0.51 2.67; O 1.42 1.76 -1.58; In -0.53 2.57 -1.23; Mg -2.25 -1.86 -0.29; O 0.41 -0.20 -3.09; O 2.47 1.52 1.36; In -1.81 -0.31 -2.74; Mg -3.13 1.20 0.06; O -2.64 -1.34 1.66; O -0.95 -3.28 0.13; In 1.15 -3.23 0.13; O -3.25 -0.36 -1.12", "imaginary_wavenumber_cm⁻¹": 683}, "end": {"hydrogen_is": "a hydroxyl", "hydrogen": [{"nearest_O_Å": 0.97, "next_O_Å": 2.21, "between_those_O_Å": 3.08, "nearest_O's_metals": "Mg at 2.05 Å (4 O), Mg at 2.07 Å (5 O), In at 2.42 Å (6 O)", "Bader_charge_e": 0.55}]}, "end_over_the_start_eV": {"r²SCAN": 0.24, "HSE06": 0.32, "DD-PBE0": 0.35, "HISS": 0.39, "HSE06, relaxed": 0.32}, "barrier_eV": {"r²SCAN": 1.12, "HSE06": 1.25, "DD-PBE0": 1.33, "HISS": 1.46, "HSE06, relaxed": 1.26}, "barrier's_range_across_methods": {"eV": 0.34, "percent_of_their_mean": 27}, "zero-point_change_eV": -0.19, "other_saddles_that_slow_it": [{"over_r²SCAN's_highest_eV": {"r²SCAN": -0.05, "HSE06": -0.12, "DD-PBE0": -0.17, "HISS": -0.26}, "imaginary_wavenumber_cm⁻¹": 97, "zero-point_change_eV": -0.03, "prefactor_THz": {"100 °C": 4.5, "250 °C": 4.1, "400 °C": 4.0}}], "rates": {"100 °C": {"prefactor_THz": 3100.0, "log10_of_the_rate_per_second": {"r²SCAN": -1.8, "HSE06": -2.7, "DD-PBE0": -3.0, "HISS": -4.3, "HSE06, relaxed": -2.8}, "range_in_decades": 2.5, "H's_rate_over_D's": 1.1}, "250 °C": {"prefactor_THz": 860.0, "log10_of_the_rate_per_second": {"r²SCAN": 2.3, "HSE06": 1.7, "DD-PBE0": 1.4, "HISS": 0.6, "HSE06, relaxed": 1.6}, "range_in_decades": 1.7, "H's_rate_over_D's": 1.1}, "400 °C": {"prefactor_THz": 440.0, "log10_of_the_rate_per_second": {"r²SCAN": 4.6, "HSE06": 4.1, "DD-PBE0": 3.9, "HISS": 3.4, "HSE06, relaxed": 4.0}, "range_in_decades": 1.2, "H's_rate_over_D's": 1.0}}, "notes": ["Its rates, and H's over D's (in r²SCAN), count the other saddle given too, while the barrier and the prefactor beside them are those of r²SCAN's highest alone. A height over it is from single points at both saddles, as the search left them, with spin tested only at a narrow gap. Relaxed HSE06 takes HSE06's."]}]}, {"charge": "−1", "start": {"hydrogen_is": "H on metal", "hydrogen": [{"nearest_O_Å": 2.689, "its_metals": "Mg at 1.81 Å (4 O), Mg at 1.83 Å (3 O)", "Bader_charge_e": -0.8}]}, "search": "40 relaxations at neighbouring places, 20 NEBs and 27 saddles", "ionising": "It can give electrons to the conduction band, as it becomes a hydroxyl. In r²SCAN the lowest such way found has its top 1.34 eV over the start. That is only an upper bound, and has no rate, since the band lies well over its true edge at this k-point.", "hops": [{"hop": "H moves among the metals", "saddles_on_the_way": 2, "H_moves_Å": [2.09], "film's_change": {"furthest_move": "Mg by 1.39 Å", "move_over_0.5_Å": "3 Mg, 6 O and 1 In", "bonds_broken": "1 In–O and 4 Mg–O", "bonds_made": "1 In–O and 5 Mg–O"}, "saddle": {"its_unstable_mode_moves_most": "H", "hydrogen": [{"nearest_O_Å": 2.472, "its_metals": "Mg at 1.91 Å (5 O), Mg at 1.92 Å (3 O)", "Bader_charge_e": -0.75}], "atoms_within_3.5_Å_of_the_moving_H_xyz": "H 0.00 0.00 0.00; Mg -1.24 -1.45 -0.13; Mg -0.08 0.88 1.71; O 2.34 -0.80 -0.06; O -2.34 0.10 -1.00; O -0.59 2.48 0.61; In -0.87 0.00 -2.58; O -1.99 -1.17 1.67; Mg -2.36 1.73 0.13; O 1.45 -0.16 2.64; O -0.03 -3.05 0.24; Ga 2.75 0.22 -1.54; Ga 2.85 0.00 1.48; O -0.52 -2.07 -2.42; In 0.31 3.06 -1.19; O 2.17 2.01 -1.47; O 1.33 0.08 -3.09", "imaginary_wavenumber_cm⁻¹": 68}, "end": {"hydrogen_is": "H on metal", "hydrogen": [{"nearest_O_Å": 2.454, "its_metals": "In at 1.89 Å (5 O), Mg at 1.97 Å (5 O)", "Bader_charge_e": -0.58}]}, "end_over_the_start_eV": {"r²SCAN": 0.06, "HSE06": 0.0, "DD-PBE0": 0.0, "HISS": 0.0, "HSE06, relaxed": 0.0}, "barrier_eV": {"r²SCAN": 0.32, "HSE06": 0.29, "DD-PBE0": 0.28, "HISS": 0.29, "HSE06, relaxed": 0.28}, "barrier's_range_across_methods": {"eV": 0.04, "percent_of_their_mean": 12}, "zero-point_change_eV": 0.0, "rates": {"100 °C": {"prefactor_THz": 0.58, "log10_of_the_rate_per_second": {"r²SCAN": 7.5, "HSE06": 7.9, "DD-PBE0": 8.0, "HISS": 7.8, "HSE06, relaxed": 8.0}, "range_in_decades": 0.5, "H's_rate_over_D's": 1.1}, "250 °C": {"prefactor_THz": 0.52, "log10_of_the_rate_per_second": {"r²SCAN": 8.7, "HSE06": 9.0, "DD-PBE0": 9.0, "HISS": 8.9, "HSE06, relaxed": 9.0}, "range_in_decades": 0.3, "H's_rate_over_D's": 1.1}, "400 °C": {"prefactor_THz": 0.48, "log10_of_the_rate_per_second": {"r²SCAN": 9.3, "HSE06": 9.5, "DD-PBE0": 9.6, "HISS": 9.5, "HSE06, relaxed": 9.6}, "range_in_decades": 0.3, "H's_rate_over_D's": 1.1}}}, {"hop": "from H on metal to a hydroxyl", "saddles_on_the_way": 1, "H_moves_Å": [1.04], "film's_change": {"furthest_move": "O by 2.37 Å", "move_over_0.5_Å": "2 O, 3 Mg and 1 In", "bonds_broken": "1 In–O, 2 Ga–O and 4 Mg–O", "bonds_made": "1 In–O, 1 Ga–O and 4 Mg–O"}, "saddle": {"its_unstable_mode_moves_most": "O", "hydrogen": [{"nearest_O_Å": 1.427, "next_O_Å": 2.52, "between_those_O_Å": 3.1, "nearest_O's_metals": "Ga at 1.86 Å (4 O), Ga at 1.99 Å (4 O), Mg at 2.06 Å (4 O)", "its_metals": "Mg at 2.12 Å (4 O), Mg at 2.19 Å (4 O)", "Bader_charge_e": -0.16}], "moving_O's_metals": "Ga at 1.86 Å (4 O), Ga at 1.99 Å (4 O), Mg at 2.06 Å (4 O)", "atoms_within_3.5_Å_of_the_moving_O_xyz": "O 0.00 0.00 0.00; H -1.39 0.31 0.12; Ga 0.35 -1.73 0.60; Ga 1.74 0.06 -0.97; Mg -0.30 1.85 -0.84; O 1.75 1.93 -1.11; O 1.11 -0.55 -2.62; O -1.29 -2.41 1.18; O -0.34 0.20 2.96; O -1.24 2.78 0.59; Mg 1.64 0.11 2.64; O 1.37 -1.89 2.19; In -0.41 2.25 2.42; O 0.94 -3.18 -0.33; O 1.75 2.10 2.08; Mg -2.97 1.51 1.03", "imaginary_wavenumber_cm⁻¹": 1119}, "end": {"hydrogen_is": "a hydroxyl", "hydrogen": [{"nearest_O_Å": 0.974, "next_O_Å": 1.73, "between_those_O_Å": 2.67, "nearest_O's_metals": "Mg at 1.92 Å (4 O), Mg at 2.01 Å (5 O)", "Bader_charge_e": 0.6}], "trapped_electrons": {"of_the_highest_filled_level": "Ga with 3 O has 19% (and gains 0.67 e), Ga with 3 O has 16% (and gains 0.55 e)", "closest_of_those_metals": "Ga–Ga at 2.39 Å, against 2.98 in the perfect film"}}, "end_over_the_start_eV": {"r²SCAN": -0.57, "HSE06": -0.64, "DD-PBE0": -0.62, "HISS": -0.59, "HSE06, relaxed": -0.69}, "barrier_eV": {"r²SCAN": 2.26, "HSE06": 2.42, "DD-PBE0": 2.58, "HISS": 2.9, "HSE06, relaxed": 2.4}, "barrier's_range_across_methods": {"eV": 0.64, "percent_of_their_mean": 25}, "zero-point_change_eV": -0.1, "rates": {"100 °C": {"prefactor_THz": 2700.0, "log10_of_the_rate_per_second": {"DD-PBE0": -19.4}, "H's_rate_over_D's": 3.1}, "250 °C": {"prefactor_THz": 930.0, "log10_of_the_rate_per_second": {"DD-PBE0": -9.9}, "H's_rate_over_D's": 2.0}, "400 °C": {"prefactor_THz": 600.0, "log10_of_the_rate_per_second": {"DD-PBE0": -4.5}, "H's_rate_over_D's": 1.7}}, "notes": ["At the saddle, in r²SCAN, HSE06, HISS and relaxed HSE06, the highest filled level lies over the conduction edge or within 0.3 eV of it, so in a larger cell the band may take its electrons.", "At the saddle, in HISS, two electrons are unpaired, though the structure was found without spin."]}]}], "note_on_the_runs": "A run of rough relaxations has up to four, with the time of all and the steps of the longest.", "run_times": ["rough r²SCAN relaxations of a search, in our DFT code, 16 runs (155 atoms): 192 to 1,666 s each on 4 vCPUs (AMD EPYC, Intel Xeon).", "rough r²SCAN bands, with their saddles and descents, in our DFT code, 59 runs (155 atoms): 204 to 6,432 s each on 4 vCPUs (AMD EPYC, Intel Xeon).", "r²SCAN saddle search and single point, in our DFT code, 6 runs (155 atoms): 187 to 607 s each on 8 vCPUs (AMD EPYC, Intel Xeon).", "single points in HSE06, DD-PBE0, HISS, with the search for lower states, in our DFT code, 7 runs (155 atoms): 40 to 205 s each on one H100.", "HSE06 saddle search and single point, in our DFT code, 4 runs (155 atoms): 507 to 1,020 s each on 16 vCPUs (AMD EPYC, Intel Xeon).", "r²SCAN relaxation and single point, in our DFT code, 5 runs (155 atoms): 163 to 360 s each on 8 vCPUs (AMD EPYC, Intel Xeon).", "single points in HSE06, DD-PBE0, HISS, with the search for lower states, in our DFT code, 3 runs (155 atoms): 588 to 1,107 s each on 16 vCPUs (AMD EPYC, Intel Xeon).", "HSE06 relaxation and single point, in our DFT code, 2 runs (155 atoms): 23 to 24 s each on one H100.", "the whole cell's rough r²SCAN force constants, by finite differences, in our DFT code, 8 runs (155 atoms): 165 to 249 s each on one H100.", "HSE06 relaxation and single point, in our DFT code, 3 runs (155 atoms): 385 to 724 s each on 16 vCPUs (AMD EPYC, Intel Xeon).", "HSE06 saddle search and single point, in our DFT code (155 atoms): 26 s on one H100.", "single points in r²SCAN, HSE06, DD-PBE0, HISS, with the search for lower states, in our DFT code, 2 runs (155 atoms): 41 to 53 s each on one H100."]}